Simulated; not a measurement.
{"formula": "SmCrO3", "space_group": "Pnma", "property": "relaxed structure and ground state", "method": {"name": "PBE+D3", "program": "our DFT code", "in_general": "The crystal is relaxed with density functional theory in our DFT code, a plane-wave PAW code, using PBE+D3, with spin. That is PBE, a GGA functional, with the D3(BJ) correction for dispersion forces. DFT starts from a learned potential's guess (PET-MAD or PET-OMat) where that lies near the starting structure, and from the starting structure too where the guess goes far. A few collinear magnetic orders are tried wherever a moment survives, and the relaxation keeps the starting symmetry unless such an order lowers it. All this is at 0 K, for perfectly ordered crystals, without zero-point energy, spin–orbit coupling or a Hubbard U.", "caveats": ["Sm's empty 4f level may really lie below the conduction band, and narrow the gap.", "Holding 4f in the core can leave false steps in formation energy against La and Lu, which keep it in the valence. We haven't measured them in PBE+D3. A frozen 4f shell overstates the lanthanides' contraction. In our r²SCAN tests against measured cells, insulators' volumes were typically 2% too large with Pr or Nd and 1 to 2% too small with Dy to Tm, against 0.5% too large with Y, La or Lu.", "Our PAW files hold the 4f electrons of Sm in the core, as those of a trivalent ion, so its 4f moments and levels are left out unless a method treats that shell by name."]}, "notes": ["Sm is calculated as trivalent, with its 4f electrons held in the core, so their moment and levels are left out. Its PAW file is pslibrary's, regenerated by Quantum ESPRESSO 7.5's atomic code with an added f projector that was set by agreement with VASP."], "structure": {"cell": {"a": 5.538, "b": 7.631, "c": 5.33}, "sites": [["Sm", "4c", 0.0588, 0.25, 0.4857], ["Cr", "4a", 0, 0, 0], ["O", "4c", 0.4766, 0.25, 0.5895], ["O", "8d", 0.2046, 0.5468, 0.7014]], "relaxed_in": "PBE+D3", "starting_structure": "a calculated one from the Materials Project", "before_relaxation": {"space_group": "Pnma", "cell": {"a": 5.547, "b": 7.654, "c": 5.352}, "sites": [["Sm", "4c", 0.058, 0.25, 0.4856], ["Cr", "4a", 0, 0, 0], ["O", "4c", 0.474, 0.25, 0.5926], ["O", "8d", 0.2038, 0.5486, 0.7014]]}}, "values": {"volume_Å3_per_atom": 11.26, "density_g_per_cm3": 7.38, "formation_energy_eV_per_atom": -2.821, "band_gap_eV": 1.5, "least_direct_gap_eV": 1.52, "magnetic_order_without_4f_moments": "antiferromagnetic", "net_spin_moment_without_4f_moments_μB_per_formula_unit": 0.0, "largest_atomic_spin_moment_without_4f_moments_μB": 2.23}, "notes_on_the_results": {"notes": ["Relaxed SmCrO₃: space group Pnma, 20 atoms in the primitive cell, 11.26 Å³ per atom, 7.38 g/cm³", "Neighbours: Sm has 8 O at 2.31 to 2.67 Å [1 more O at 3.10 Å]. Cr has 6 O (2 at 1.97 and 4 at 1.99 Å) [CrO₆ octahedron]. O1 has 2 Cr at 1.97 Å (151° apart) and 2 Sm at 2.31 and 2.38 Å. O2 has 2 Cr at 1.99 Å (150° apart) and 3 Sm (1 at 2.35, 1 at 2.53 and 1 at 2.67 Å). The shortest Sm–Cr distance is 3.10 Å, Sm–Sm 3.74 Å and Cr–Cr 3.82 Å.", "Formation energy: −2.821 eV per atom, from rhombohedral Sm (space group R-3m), antiferromagnetic bcc Cr (space group Im-3m) and O₂ molecules.", "Holding 4f in the core can leave false steps in formation energy against La and Lu, which keep it in the valence. We haven't measured them in PBE+D3. A frozen 4f shell overstates the lanthanides' contraction. In our r²SCAN tests against measured cells, insulators' volumes were typically 2% too large with Pr or Nd and 1 to 2% too small with Dy to Tm, against 0.5% too large with Y, La or Lu. Sm's empty 4f level may really lie below the conduction band, and narrow the gap.", "Magnetism: antiferromagnetic, with no net moment. Spins are opposed in all of the Cr–Cr pairs at 3.82 Å and in all at 3.84 Å. The spins form alternating (110) layers, 2.2 Å apart. The pairs that O bridges at over 140° are Cr–O–Cr at 3.82 Å (151°) and 3.84 Å (150°), all opposed. The moments within atomic spheres, whose radii are about 0.4 of each atom's shortest bond and so grow with it, are Cr ±2.23 μB. Sm's 4f moment is left out, since its 4f electrons are held in the core.", "This is the lowest state found from 18 collinear starts. On the structure relaxed from parallel spins, rougher runs with fewer k-points give the states these energies in meV per Cr, by the share of Cr–Cr pairs that are opposed: this order (all at 3.82 Å, all at 3.85 Å and none at 5.34 Å), −61; half at 3.82 Å, all at 3.85 Å and none at 5.34 Å, −51; all at 3.82 Å, half at 3.85 Å and all at 5.34 Å, −45; all at 3.82 Å, half at 3.85 Å and none at 5.34 Å, −43; parallel, 0. With each relaxed and with the full k-points, this state lies 67 meV per Cr below parallel spins. The list leaves out further states, from −43 up.", "Band gap (PBE+D3): 1.50 eV, indirect, from the zone-boundary point k = (0.5, 0, 0.5) to Γ. The least direct gap is 1.52 eV, at Γ. Here k is in the reciprocal axes of the conventional cell."]}, "run_times": {"this_calculation": ["The learned potential PET-OMat, first guess at the structure, which DFT may not use (20 atoms): 10 s on 4 vCPUs (AMD EPYC).", "Our DFT code, PBE+D3 single point, 23 runs: from 4 s (20 atoms, 36 k-points, light settings) to 45 s (40 atoms, 18 k-points, spin-polarised, light settings) on 4 vCPUs, summing to 6.8 min.", "Our DFT code, PBE+D3 single point (20 atoms, 200 k-points, spin-polarised): 14 s on 16 vCPUs (AMD EPYC).", "Our DFT code, PBE+D3 relaxation (20 atoms, 36 k-points, spin-polarised, 6 steps): 93 s on 4 vCPUs (Intel Xeon).", "Our DFT code, PBE+D3 relaxation, 2 runs (spin-polarised, 6 steps): 27 s (20 atoms, 36 k-points) and 64 s (40 atoms, 24 k-points) on 16 vCPUs (Intel Xeon).", "Our DFT code, PBE+D3 single point with band energies, 3 runs (20 atoms, 200 k-points, spin-polarised): from 27 s (bands at 51 k-points) to 65 s (bands at 101 k-points) on 16 vCPUs (Intel Xeon), summing to 2.3 min.", "s-dftd3, D3 dispersion energies at several volumes (20 atoms): 1 s on 4 vCPUs (Intel Xeon).", "Together these used 99 vCPU-minutes."]}}